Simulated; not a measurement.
{"formula": "La5Ni2Pd5", "space_group": "C2/m", "property": "electric field gradients and quadrupole couplings", "method": {"name": "r²SCAN", "program": "our DFT code", "known_error": "In our tests on 74 crystals, 83 quadrupole couplings of various elements lay typically 10% from the measured ones, and within 25% four times in five, though small ones can be far off."}, "notes": ["The gradients are for atoms at rest. Vzz is the tensor's principal value of largest size. A coupling is the size of eQVzz/h, for the isotope's tabulated quadrupole moment Q (Stone, IAEA, INDC(NDS)-0833, 2021). A site's number counts its element's sites in the structure's order.", "The gradient at Ni is less sure than the known error says. In our repeats of gradients over 0.3 × 10²¹ V/m² that passed our other checks, our DFT code's and VASP's sizes differed by over a quarter at 17 of 48 sites of Ni and 12 of 44 of Ir, against 4% of all others."], "caution": "Some of these results are doubtful; see the notes after them.", "values": {"sites": {"La1": {"Vzz_1e21_V_per_m2": -4.31, "asymmetry": 0.92, "Vzz_axis": "at 43° to its shortest bond (to Ni)", "isotope": "139La", "quadrupole_coupling_size_MHz": 21.5, "highest_NQR_line_MHz": 4.18}, "La2": {"Vzz_1e21_V_per_m2": 7.53, "asymmetry": 0.22, "Vzz_axis": "at 75° to its shortest bond (to Ni)", "isotope": "139La", "quadrupole_coupling_size_MHz": 37.5, "highest_NQR_line_MHz": 8.0}, "La3": {"Vzz_1e21_V_per_m2": -5.15, "asymmetry": 0.62, "Vzz_axis": "at 43° to its shortest bond (to Pd)", "isotope": "139La", "quadrupole_coupling_size_MHz": 25.7, "highest_NQR_line_MHz": 5.28}, "Ni": {"Vzz_1e21_V_per_m2": 5.29, "asymmetry": 0.47, "isotope": "61Ni", "quadrupole_coupling_size_MHz": 20.7, "highest_NQR_line_MHz": 10.7}, "Pd1": {"Vzz_1e21_V_per_m2": -11.6, "asymmetry": 0.28, "isotope": "105Pd", "quadrupole_coupling_size_MHz": 185, "highest_NQR_line_MHz": 54.7}, "Pd2": {"Vzz_1e21_V_per_m2": 12.0, "asymmetry": 0.72, "isotope": "105Pd", "quadrupole_coupling_size_MHz": 192, "highest_NQR_line_MHz": 53.2}, "Pd3": {"Vzz_1e21_V_per_m2": -5.6, "asymmetry": 0.49, "isotope": "105Pd", "quadrupole_coupling_size_MHz": 89.3, "highest_NQR_line_MHz": 25.7}}}, "structure": {"cell": {"a": 15.504, "b": 4.047, "c": 11.467, "beta": 130}, "sites": [["La", "2a", 0, 0, 0], ["La", "4i", 0.1051, 0, 0.4137], ["La", "4i", 0.199, 0, 0.8199], ["Ni", "4i", 0.3635, 0, 0.7466], ["Pd", "2d", 0, 0.5, 0.5], ["Pd", "4i", 0.2626, 0, 0.3295], ["Pd", "4i", 0.4268, 0, 0.1392]], "relaxed_in": "r²SCAN", "starting_structure": "a calculated one from the Alexandria database"}, "ground_state": {"method": "r²SCAN", "program": "our DFT code", "energy_above_hull_meV_per_atom": 59, "magnetic_order": "none"}, "notes_on_the_results": {"notes": ["The gradient at Pd1, Pd2 and Pd3 is what is left of large parts that cancel. In our repeats of gradients over 0.3 × 10²¹ V/m² that passed our other checks, our DFT code's and VASP's sizes differed by over a quarter at 3 of 36 sites of Pd and 12 of 55 of Pt.", "At Ni, Pd1, Pd2 and Pd3, a coarser mesh of k-points may change the gradient by up to a quarter, or by 0.04 × 10²¹ V/m² where it is small.", "Where the asymmetry is near 1, Vzz's sign and axis say little."]}, "run_times": {"this_property": ["Our DFT code, r²SCAN single point with electric field gradients, 2 runs (12 atoms): 21 s (375 k-points) and 49 s (756 k-points) on 16 vCPUs (AMD EPYC)."]}}